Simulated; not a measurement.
{"formula": "Sr3YAl8", "space_group": "R3m", "property": "barrier to an atom's migration", "of": {"atom": "Al", "mechanism": "interstitial", "path": "the easiest"}, "method": {"name": "r²SCAN in a supercell, on paths from nudged elastic bands in the learned potential PET-MAD", "program": "The DFT code, with UPET 0.3.1 and ASE 3.30 for the paths", "known_error": ""}, "notes": ["The barrier is the least energy, above the lowest form of one isolated interstitial, at which the hops that were found join into an endless path. The energy to make the interstitial, its binding to other defects, and zero-point motion are left out.", "The supercell has 48 atoms and repeats every 11.5 Å, with the crystal's lattice held. The interstitial is neutral, since the crystal is a metal.", "The potential's own figures, the hops' lengths and the size corrections come from structures that the learned potential PET-MAD relaxed and DFT didn't. The potential was trained on r²SCAN.", "Each energy has its own size correction, for the strain between the defect and its periodic copies, which the potential finds in a cell of 288 atoms.", "An element's sites are numbered in the order in which the structure lists them.", "The search follows a limited number of forms and hops, and can miss a lower path.", "Fixed settings of the search for hops, unless a run says otherwise: BFGS relaxes the defect's forms to 0.015 eV/Å or for 150 steps, whichever comes first. Each hop is first relaxed halfway along, in up to 5 of the roomiest ways past the atoms in between. Only hops that may bear on a barrier, and a few more, get a band, by one of those ways. Another way gets one only if its middle lies below that band's top, so a lower way can be missed. A band starts with 5 to 9 images between its ends, and has springs of 1 eV/Å² and the improved tangent. FIRE moves it to 0.3 eV/Å or for 25 steps, and then, with its top image climbing and looser limits for the others, to 0.04 eV/Å or for 80 steps. A band that passes a resting place is split there. A top image that hasn't settled is then moved on its own, by BFGS. A hop is given up if its ends relax to other places, if over 0.12 eV/Å is left on its top image, or if an atom jumps over 2.2 Å between images. In a larger cell BFGS relaxes each form and saddle to 0.01 eV/Å or for 110 steps, with a saddle kept from moving along its unstable mode, or along its band if none is found. It counts as lost there if its fastest atom's distance to one of its 4 nearest neighbours changes by over 0.3 Å. Any band still running 120 minutes into the search is stopped, and so is any relaxation at 180 minutes.", "Fixed settings of the denser bands in PET-MAD: up to 12 hops that still have no saddle, and may decide the easiest path or the barrier that was asked for, get such bands from two starts, and keep the lower. Those have 7 to 35 images between their ends, whatever number the run has set, and springs of 5 eV/Å². FIRE moves them whole for up to 250 steps, and only then do their top images climb, by BFGS. They are given up 220 minutes into the search, and in this potential the search's other two limits on time are 180 minutes longer than usual.", "Fixed settings of DFT's correction of a hop: it takes up to 10 quasi-Newton steps, which start from the potential's force constants and move no atom over 0.2 Å. They end once the next is predicted to change the energy by under 0.02 eV, or 0.06 after the last that is allowed, and that change is added. A saddle whose first forces reach 0.15 eV/Å (rms) is also tested by a step off it, if any step is left."], "structure": {"cell": {"a": 5.768, "c": 28.16}, "sites": [["Sr", "3a", 0, 0, 0], ["Sr", "3a", 0, 0, 0.1245], ["Sr", "3a", 0, 0, 0.499], ["Y", "3a", 0, 0, 0.6243], ["Al", "3a", 0, 0, 0.3118], ["Al", "3a", 0, 0, 0.8117], ["Al", "9b", 0.166, 0.834, 0.8975], ["Al", "9b", 0.1683, 0.8317, 0.393]], "relaxed_in": "r²SCAN", "starting_structure": "a calculated one, made by putting other elements into a structure from the Materials Project or the Crystallography Open Database and relaxing it with the learned potential PET-OMat"}, "values": {"barrier_eV": 0.17, "path_crosses_the_crystal": "in the ab plane", "hops_calculated_in_DFT": [{"between": "form A and form B", "atoms_move_by_Å": [1.77, 1.68], "saddle_above_the_lowest_form_eV": 0.17}, {"between": "form C and form B", "atoms_move_by_Å": [2.22, 1.71, 1.44], "saddle_above_the_lowest_form_eV": 0.17}], "energy_above_the_lowest_form_eV": {"form A": 0.0, "form C": 0.09, "form B": 0.17}, "neighbours_of_the_atom_that_moves_farthest": {"at_the_limiting_saddle": "4 Al at 2.38 to 2.52 Å, 1 Y at 3.29 Å and 5 Sr at 3.34 to 3.69 Å", "nearest_other_atom_there": "Al at 3.99 Å"}, "size_correction_in_the_barrier_eV": -0.03, "by_the_learned_potential_alone": {"barrier_eV": 0.1, "energies_along_the_limiting_hop_without_size_correction_eV": [0.0, 0.03, 0.08, 0.11, 0.13, 0.12, 0.11], "limiting_hop_bows_by_Å": 0.0}}, "ground_state": {"method": "r²SCAN", "program": "dft", "energy_above_hull_meV_per_atom": 37, "magnetic_order": "none"}, "notes_on_the_results": {"notes": ["As the potential relaxes it, without DFT, the interstitial can rest in several forms. Form A is at (0.00, 0.00, 0.75), with 4 Al at 2.41 Å, 6 Sr at 3.47 to 4.04 Å and 1 Y at 3.47 Å. Form B, which is 0.09 eV higher, is at (0.00, 0.00, 0.38), with 4 Al at 2.41 to 2.47 Å and 4 Sr at 3.23 to 3.54 Å. Form C, which is 0.13 eV higher, is a pair of Al atoms 2.36 Å apart, in place of one on a site of Al2. Form D, which is 0.94 eV higher, is at (0.17, 0.35, 0.27), with 3 Al at 2.48 Å and 1 Y at 2.64 Å.", "For 1 of the other forms and the other saddle, DFT's energy is that of a structure which the potential relaxed and DFT didn't, since DFT's forces on it were already small.", "On the potential's interstitial and saddle, r²SCAN found forces of 0.07 eV/Å (rms). Relaxing them in r²SCAN moved atoms by up to 0.09 Å. That took 1 step for the interstitial and 1 step for the saddle.", "Of 14 candidate hops, the potential has a finished band for 10. The search dropped 1 of the 14 beforehand, for lying over about 5 eV halfway or for sliding to another resting place. With no correction for the cell's size, it has the limiting hop's top at 0.13 eV. The lowest hops that this calculation left to the potential are one from form A to form C, in which 2 atoms move together, by 1.44 and 0.85 Å, with its top at 0.16 eV; one from form C to form D, in which 3 atoms move, but not in step, by 3.60, 1.91 and 0.92 Å, at 0.82 eV; one from form B to form D, in which 2 atoms move, but not in step, by 2.10 and 2.06 Å, at 0.82 eV. Those with no finished band include one from form D to form D, in which 2 atoms move, by 2.05 and 2.05 Å, whose roughly relaxed middle lies at 0.93 eV.", "Joining hops into one network in all three directions takes 0.62 eV without a size correction, by a calculation that rests partly on structures which only the potential relaxed.", "In the supercell the potential has 0.13 eV for the saddle that limits its own easiest path, and on the same structures, with no atom moved, a second potential, PET-OMat, has 0.12 eV."]}, "run_times": {"this_property": ["The learned potential PET-MAD, relaxations and nudged elastic bands for an interstitial's hops, then single points of the smaller cell in PET-OMat (49 atoms, at least 10 paths, minima and saddles relaxed again with 289 atoms): 17 min on 16 vCPUs (Intel Xeon).", "The learned potential PET-MAD, finite-difference Hessian to precondition DFT's steps, 5 runs (49 atoms): 34 to 37 s each on 4 vCPUs (Intel Xeon), summing to 2.9 min.", "r²SCAN single point, 8 runs (49 atoms, 4×4×4 k-mesh): 35 to 94 s each on 16 vCPUs (Intel Xeon), summing to 7.5 min.", "Together these used 6.8 vCPU-hours."]}}